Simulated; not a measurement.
{"fragment": "CH2NH", "formula": "CH3N", "face": "β-Mo₂N(001)", "about": "Part of a network of reactions for the thermal atomic layer deposition of Mo2N on itself. The slab was cut from the crystal at rev-vdW-DF2's lattice (a = 4.244, c = 7.987 Å), and is 10.3 Å thick, with its lowest 67% of atoms held and Mo and N outermost. In rev-vdW-DF2 it had the lowest surface energy of 12 endings with the film's own formula, of 8 low-index faces that aren't polar, each in its smallest cell. In rev-vdW-DF2's tests of this slab with Cl, CO and an adatom, a finer k-mesh than the energies' moved an energy of adsorption by up to 0.03 eV (1.3%), a wider cell (where the site was the same) by 0.01 eV (0.4%), and more held layers by 0.01 eV (0.6%), where the percentages are of those energies' mean size. In rev-vdW-DF2 3.5% of the bulk crystal's phonon modes are imaginary, down to 125i cm⁻¹, so it may distort, though this slab didn't. By that functional's static energies this ending would take up more N wherever the film is stable, so a lone fragment here binds to a face that would probably be partly covered. Vibrations are taken on a rigid slab, so by the reduced mass the stretch of a bond to one of its N, other than H's, can be a quarter or more too low. The film is taken to be this form of the crystal, though it may grow in another, or be amorphous.", "method": "Plane-wave PAW DFT. rev-vdW-DF2 made the structures and vibrations, from starts that learned potentials proposed, and r²SCAN+rVV10, optB88-vdW and RPBE are single points on those structures. optB88-vdW is close kin to rev-vdW-DF2, so their agreement shows little, and RPBE has no dispersion, so it binds large fragments too weakly. A star marks what is adsorbed. Each fragment is alone in its cell on a clean face, where a film that grows is crowded and rough. Energies are electronic, with no zero-point energy unless they say so. The slab is Mo72N36, with its lowest 72 atoms held, in a cell of 1.08 nm² by 25 Å, with a dipole correction. Its k-mesh is 2×2 shifted for structures and 3×3 shifted for energies, which are extrapolated from a Gaussian smearing of 0.2 eV. Each energy had a search for lower electronic states. rev-vdW-DF2's also tested for a magnet, and the other methods have spin only where it found one. Free molecules and solids were relaxed in rev-vdW-DF2 too, in cells and meshes of their own, and each method has one cutoff for them and the slab. Atoms count as bonded within 1.22 times the sum of their covalent radii plus 0.1 Å, and hollows of different stacking aren't told apart. Wavenumbers are with the slab held still, so by the reduced mass the stretch of a bond to one of its atoms is too low, by up to about half where that atom is much the lighter.", "search": "The learned potential PET-MAD relaxed 40 starts, which were made by docking it at random sites. It then tried 16 changes to the lowest. Another learned potential relaxed 96 more starts. DFT relaxed 2 of the proposed structures.", "known_errors": ["Against 9 binding energies of H, O and small molecules on Ru, Rh and Ir, derived from measurements, the mean absolute error was 0.33 eV (29% of the mean size) in rev-vdW-DF2, 0.49 (43%) in r²SCAN+rVV10, 0.33 (29%) in optB88-vdW and 0.29 (25%) in RPBE. In rev-vdW-DF2, all of them were too strong. RPBE's error is mostly that of NH₃ and two alkanes, which it binds too weakly or not at all. In rev-vdW-DF2, 7 differences between them of over 0.2 eV (0.61 on average) were 25% off, and 100% had the right sign. So rev-vdW-DF2 missed our pass mark (0.2 eV and 25%, with differences under 50% off and 85% right in sign). Trends between faces are barely tested. No measured case had a halogen, a precursor or a large ligand, or was on Mo or a compound.", "A random 75 early fragments were searched again, about three times as hard and from another seed. In rev-vdW-DF2 that found a state over 0.1 eV lower (3% of a mean formation energy) in 6 of them, by at most 0.8 eV. The larger ones among them had had about 50 to 65 starts on PET-MAD, where later ones have 112."], "adsorption_energy_eV": {"reaction": "CH2NH(g) → CH2NH*", "rev-vdW-DF2": -2.53, "r²SCAN+rVV10": -2.71, "optB88-vdW": -2.45, "RPBE": -1.49, "range": "1.22 eV, 53% of their mean size (0.26 eV without RPBE)", "signs": "agree"}, "formation_energy_eV": {"reaction": "CH4(g) + NH3(g) → CH2NH* + 2 H2(g)", "rev-vdW-DF2": -0.12, "r²SCAN+rVV10": -0.03, "optB88-vdW": -0.1, "RPBE": 0.97, "range": "1.09 eV, 357% of their mean size (0.09 eV without RPBE)", "signs": "differ, but only by RPBE's"}, "desorption": {"about": "Whole, by detailed balance with an ideal gas, assuming that every collision sticks with no barrier, on 15 sites a nm². It may react sooner. The adsorbate's atoms vibrate harmonically on a rigid slab, with imaginary modes and those under 50 cm⁻¹ raised to that, which understates the entropy of what is loosely bound.", "°C": [200, 300, 400], "rev-vdW-DF2_zero_point_change_on_adsorbing_eV": 0.02, "free_energy_of_adsorption_at_10_Pa_eV": {"rev-vdW-DF2": [-1.23, -0.95, -0.68], "r²SCAN+rVV10": [-1.41, -1.13, -0.86], "optB88-vdW": [-1.15, -0.87, -0.6], "RPBE": [-0.19, 0.09, 0.36]}, "log10_rate_constant_per_s": {"rev-vdW-DF2": [-8.9, -4.2, -1.0], "r²SCAN+rVV10": [-10.8, -5.8, -2.4], "optB88-vdW": [-8.0, -3.5, -0.4], "RPBE": [2.2, 4.9, 6.8], "range": [13.0, 10.7, 9.2], "range_without_RPBE": [2.8, 2.3, 2.0]}}, "in_rev-vdW-DF2": {"bonded": "C to 2 Mo; H to 1 Mo; N to 2 Mo", "bonds_to_the_slab_Å": {"C1–Mo(s)": [2.25, 2.46], "H2–Mo(s)": [2.11], "N4–Mo(s)": [2.18, 2.19]}, "own_bonds_Å": {"C1–H2": 1.16, "C1–H3": 1.11, "C1–N4": 1.44, "N4–H5": 1.03}, "bader_charge_e": -0.84, "bader_charges_e": {"C1": -0.02, "H2": -0.06, "H3": 0.03, "N4": -1.14, "H5": 0.35}, "work_function_eV": {"clean": 4.15, "with_it": 3.86}, "d_band_centre_of_the_bonded_atoms_when_clean_eV": -0.3, "largest_move_of_a_slab_atom_Å": 0.13, "wavenumbers_cm-1": "241 308 350 402 418 453 647 1032 1038 1089 1215 1402 2370 2853 3325", "poses_and_their_eV_above_it_on_the_structures_mesh": [["C to 2 Mo; H to 1 Mo; N to 2 Mo", 0.0], ["C to 1 Mo; N to 2 Mo", 0.39]], "structure_Å": "C1 0.00 0.00 1.41; H2 0.48 1.02 1.69; H3 0.36 -0.63 2.25; N4 -1.44 0.08 1.29; H5 -1.97 0.07 2.17; Mo(s) 0.85 1.53 -0.32; Mo(s) 0.84 -1.30 -0.23; Mo(s) -2.06 -1.30 -0.30; Mo(s) -2.06 1.52 -0.23"}, "run_times": ["a search for a fragment's poses with the learned potential PET-MAD (113 atoms): 271 s on 16 vCPUs (AMD EPYC).", "relaxations with a learned potential, and not DFT (113 atoms): 15 s on one shared H100.", "rev-vdW-DF2 relaxation of a slab, 3 runs (108 to 113 atoms): 56 to 280 s each on 16 vCPUs (AMD EPYC, Intel Xeon).", "rev-vdW-DF2 single point on a slab, with a search for lower electronic states, 3 runs (108 to 113 atoms): 35 to 473 s each on 16 vCPUs (AMD EPYC, Intel Xeon).", "r²SCAN+rVV10 single point on a slab, with a search for lower electronic states, 2 runs (108 to 113 atoms): 232 to 332 s each on 16 vCPUs (AMD EPYC, Intel Xeon).", "optB88-vdW single point on a slab, with a search for lower electronic states, 2 runs (108 to 113 atoms): 69 to 247 s each on 16 vCPUs (AMD EPYC, Intel Xeon).", "RPBE single point on a slab, with a search for lower electronic states, 2 runs (108 to 113 atoms): 72 to 180 s each on 16 vCPUs (AMD EPYC, Intel Xeon).", "rev-vdW-DF2 force constants of an adsorbate by finite differences in the DFT code (113 atoms): 1,613 s on 16 vCPUs (Intel Xeon)."]}